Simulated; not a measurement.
{"formula": "Cu0.125Ag0.875AlSe2", "space_group": "I-42d", "property": "random alloy", "of": {"alloy": "Cu1-xAgxAlSe2", "x": 0.875}, "method": {"name": "r²SCAN on a special quasirandom cell of 96 atoms, at 0 K and without the entropy of mixing; the gap is HSE06's without spin–orbit coupling, self-consistent on one k-point, plus what a dense mesh adds in the end members, and with degenerate band edges averaged", "program": "The DFT code, and icet 4.0 for the arrangement", "known_error": "In our tests on 14 alloys of tetrahedral semiconductors, the gap (with spin–orbit coupling, where that was calculated) was on average 0.2 eV narrower than the measured one (mostly at low temperature); and six alloys' interaction parameters lay on average 0.03 eV from those fitted to phase diagrams, usually above."}, "notes": ["The gap with spin–orbit coupling is HSE06's, less the 0.03 eV that the coupling takes from the end members' gaps in r²SCAN, in proportion.", "In our tests two codes' mixing energies differed by up to 1.3 meV per atom, which here would be 0.05 eV in the interaction parameter.", "The cell holds only 3 Cu atoms, so it is a rough stand-in for a random alloy, above all for the bowing.", "The distances are means over each shared site's 4 nearest atoms.", "The formation energy is relative to fcc Ag, fcc Cu, fcc Al and trigonal Se."], "values": {"band_gap_eV": 2.24, "band_gap_with_spin_orbit_eV": 2.21, "gap_type": "direct", "valence_top_at": "Γ", "conduction_bottom_at": "Γ", "bowing_at_this_x_eV": 0.59, "end_members_gaps_in_this_structure_eV": {"CuAlSe2": 2.28, "AgAlSe2": 2.31}, "mixing_energy_meV_per_atom": 4.7, "interaction_parameter_eV_per_shared_site": 0.17, "formation_energy_eV_per_atom": -0.738, "density_g_per_cm3": 4.92, "volume_Å3_per_atom": 24.22, "volume_above_vegards_law_percent": -0.1, "mean_nearest_neighbour_distances_Å": {"Cu–Se": 2.47, "Ag–Se": 2.65}}, "structure": {"cell": {"a": 5.94, "c": 10.982}, "sites": [[{"Cu": 0.125, "Ag": 0.875}, "4a", 0, 0, 0], ["Al", "4b", 0, 0, 0.5], ["Se", "8d", 0.2831, 0.25, 0.125]], "relaxed_in": "r²SCAN", "starting_structure": "one between the relaxed CuAlSe2 and AgAlSe2, both begun in the structure of CuAlSe2, which is a measured one from the Crystallography Open Database"}, "ground_state": {"method": "r²SCAN", "program": "dft", "energy_above_hull_meV_per_atom": 5}, "notes_on_the_results": {"notes": ["The structure is the supercell's average, in CuAlSe2's symmetry, and the atoms lie up to 0.24 Å from its sites. A learned potential took the relaxation's first steps, and DFT finished it."]}, "run_times": {"this_property": ["r²SCAN single point, 2 runs (8 atoms): 6 s (245 k-points) and 9 s (75 k-points, spin-polarised) on 4 vCPUs.", "r²SCAN relaxation (8 atoms, 75 k-points, 4 steps): 11 s on 4 vCPUs (Intel Xeon Platinum 8488C).", "r²SCAN single point with band energies, 2 runs (8 atoms, 75 k-points): 7 s (bands at 38 k-points) and 8 s (bands at 11 k-points) on 4 vCPUs.", "The learned potential PET-MAD, first guess at the structure, which DFT may not use (8 atoms): 11 s on 4 vCPUs (AMD EPYC).", "r²SCAN single point, 5 runs (8 atoms): from 13 s (75 k-points, spin-polarised) to 15 s (96 k-points) on 4 vCPUs (AMD EPYC), summing to 69 s.", "r²SCAN relaxation, 2 runs (8 atoms): 11 s (32 k-points, 5 steps) and 13 s (75 k-points, 4 steps) on 4 vCPUs (AMD EPYC).", "r²SCAN relaxation (96 atoms, 2×2×2 k-mesh, 4 steps): 2.1 min on 16 vCPUs (AMD EPYC).", "r²SCAN single point with band energies, 4 runs (8 atoms): from 9 s (75 k-points, bands at 3 k-points) to 16 s (75 k-points, bands at 49 k-points) on 4 vCPUs (AMD EPYC), summing to 43 s.", "r²SCAN single point with band energies (96 atoms, 1 k-point, bands at 5 k-points): 58 s on 16 vCPUs (AMD EPYC).", "The learned potential PET-MAD, relaxations of the shaken end members, with the choice of their supercell (96 atoms): 63 s on 4 vCPUs (AMD EPYC).", "HSE06 single point with band energies, 4 runs (8 atoms, bands at 4 k-points): from 19 s (12 k-points) to 30 s (5×5×5 k-mesh) on 16 vCPUs (AMD EPYC), summing to 95 s.", "icet and the learned potential PET-MAD, search for a special quasirandom structure, and its relaxation to start DFT from (96 atoms): 70 s on 4 vCPUs (AMD EPYC).", "r²SCAN+SOC single point with band energies, 2 runs (8 atoms, 12 k-points, bands at 4 k-points): 22 to 23 s each on 4 vCPUs (AMD EPYC).", "HSE06 single point with unfolded bands (96 atoms, 1 k-point, bands at 2 k-points): 26 min on 32 vCPUs (AMD EPYC).", "Together these used 15 vCPU-hours.", "Its runs, timed or not, include those on its pure end members."]}}